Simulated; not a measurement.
{"layers_of": "CuCp", "formula": "CuC5H5", "series": "Only the coverage changes.", "abbreviations": {"Cp": "cyclopentadienyl, C5H5"}, "face": "η₂-CuAl(001)", "about": "Part of a network of reactions for the thermal atomic layer deposition of CuAl on itself. The slab was cut from the crystal at rev-vdW-DF2's lattice (a = 12.064, b = 4.085, c = 6.914 Å), and is 11.3 Å thick, with its lowest 70% of atoms held and Al and Cu outermost. That cell is monoclinic, with β = 124.9°. In rev-vdW-DF2 it had the lowest surface energy of 43 endings of 6 low-index faces that aren't polar, each in its smallest cell, at chemical potentials midway between those of the film's equilibria with its two neighbouring solids. In rev-vdW-DF2's tests of this slab with Cl, CO and an adatom, a finer k-mesh than the energies' moved an energy of adsorption by up to 0.02 eV (1.6%), a wider cell (where the site was the same) by 0.01 eV (1.1%), and more held layers by 0.05 eV (3.6%), where the percentages are of those energies' mean size. The film is taken to be this form of the crystal, though it may grow in another, or be amorphous.", "method": "Plane-wave PAW DFT in our DFT code. rev-vdW-DF2 made the structures and vibrations, from starts that learned potentials proposed, and r²SCAN+rVV10, optB88-vdW and RPBE are single points on those structures. optB88-vdW is close kin to rev-vdW-DF2, so their agreement shows little. RPBE has no dispersion, so it binds large fragments too weakly, to the slab and to each other. A star marks what is adsorbed. Energies are electronic, with no zero-point energy unless they say so. PET-MAD ran with D3 dispersion. The slab is Al60Cu55, with its lowest 80 atoms held, in a cell of 1.23 nm² by 32.5 Å, with a dipole correction. Its k-mesh is 2×2 shifted for structures and 3×3 shifted for energies, which are extrapolated from a Gaussian smearing of 0.2 eV. Each energy had a search for lower electronic states. rev-vdW-DF2's also tested for a magnet, and the other methods have spin only where it found one. Each layer is the lowest that was found with every copy whole and touching the slab, and with no atom of the slab over about 1.8 Å from its site. It has to repeat with the cell, so an order that doesn't fit is missed. Copies may not come within bonding distance, of about 1.25 single bonds, except by metal, Si or B atoms, or as bare P. Nothing here tests a layer against breaking up, or against a compound of the film. The cell holds only a few copies, and some counts can't pack evenly in it. So where the binding jumps, and by how much, depends on the cell as well as on the ligand. ", "known_errors": ["Against 9 binding energies of H, O and small molecules on Ru, Rh and Ir, derived from measurements, the mean absolute error was 0.33 eV (29% of the mean size) in rev-vdW-DF2, 0.49 (43%) in r²SCAN+rVV10, 0.33 (29%) in optB88-vdW and 0.29 (25%) in RPBE. In rev-vdW-DF2, all of them were too strong. RPBE's error is mostly that of NH₃ and two alkanes, which it binds too weakly or not at all. In rev-vdW-DF2, 7 differences between them of over 0.2 eV (0.61 on average) were 25% off, and 100% had the right sign. So rev-vdW-DF2 missed our pass mark (0.2 eV and 25%, with differences under 50% off and 85% right in sign). Trends between faces are barely tested. No measured case had a halogen, a precursor or a large ligand, or was on Mo or a compound.", "Against the 7 densest layers seen in vacuum on Ru and Rh, the mean absolute error was 0.10 of a layer (17% of the mean size) in rev-vdW-DF2, 0.14 (23%) in r²SCAN+rVV10, 0.10 (17%) in optB88-vdW and 0.08 (14%) in RPBE. Ours end where one more molecule binds by under 30 kT, partly at assumed temperatures, and Cl's and Br's were 56% and 31% too dense in rev-vdW-DF2, though slow sticking may limit the measured ones. Against 2 measured falls of binding with coverage on Ru, the mean absolute error was 0.18 eV (41% of the mean size) in rev-vdW-DF2, 0.15 (34%) in r²SCAN+rVV10, 0.18 (40%) in optB88-vdW and 0.07 (16%) in RPBE. So rev-vdW-DF2 met our pass mark (20% in the layers, and 0.2 eV and 50% in the falls). No measured case was of a large ligand, or on Mo or a compound.", "For 42 random fragments and faces, a search twice as long from another seed differed by 0.010 eV a copy on average over 216 counts (4% of their mean change with coverage), and 0.24 at worst, where no atom of the slab had moved by over 0.8 Å. Where one had, it was 0.037 eV a copy on average over 69 counts (11% of their mean change with coverage), and 0.23 at worst.", "In 54 random cases with no spin in the narrower cells, VASP's r²SCAN+rVV10 gave the changes in a copy's mean energy with coverage within 0.011 eV of this program's on average (2.4% of their mean size), and 0.05 eV at worst."], "search": "At each count the learned potential PET-MAD began 64 to 112 relaxations, of ordered and random arrangements and of changes to the lowest. Another learned potential also ranked the lowest, with short anneals. DFT relaxed up to 5 of each count, and a lower one may exist.", "reaction": "Cu(solid) + 5 CH4(g) → Cu(Cp)* + 7.5 H2(g)", "how_to_read": "A further copy's energy is the mean for those added since the row before. Structures have z from the clean slab's highest atom, and leave out H. Distances between copies leave out H.", "clean_face_in_rev-vdW-DF2": {"sides_Å": [[11.86, 0.0], [-5.73, 10.39]], "repeats_of_its_smallest_cell": 5, "work_function_eV": 4.09, "highest_atoms_Å": "Cu -0.30 7.53 -1.24; Cu -3.82 9.61 -1.24; Cu 3.22 5.45 -1.24; Cu 6.74 3.37 -1.24; Cu 10.25 1.30 -1.24; Cu 7.70 0.99 -1.13; Cu 4.18 3.06 -1.13; Cu 5.49 9.30 -1.13; Cu -2.85 7.22 -1.13; Cu 0.66 5.14 -1.13; Al -1.62 9.31 -0.19; Al 0.59 1.00 -0.19; Al 1.90 7.24 -0.19; Al 5.42 5.16 -0.19; Al 8.94 3.08 -0.19; Cu 0.84 9.46 -0.05; Cu 3.05 1.15 -0.05; Cu 4.36 7.38 -0.05; Cu 7.88 5.30 -0.05; Cu -0.47 3.23 -0.05; Al 5.52 1.32 0.00; Al 2.00 3.39 0.00; Al 3.31 9.63 0.00; Al 6.83 7.55 0.00; Al -1.51 5.47 0.00"}, "layers": [{"copies": 1, "per_nm²": 0.8, "each_further_copy_eV": {"rev-vdW-DF2": 5.27, "r²SCAN+rVV10": 5.9, "optB88-vdW": 5.23, "RPBE": 6.39, "range": "1.16 eV, 20% of their mean size (0.67 eV without RPBE)", "signs": "agree"}, "in_rev-vdW-DF2": {"copies_by_their_bonds": {"Cu to 3 Al and 2 Cu": 1}, "bonds_to_the_slab_Å": {"Cu–Al": "2.55 to 2.79", "Cu–Cu": "2.53 to 2.54"}, "mean_bader_charge_e": -0.54, "work_function_eV": 3.84, "largest_move_of_a_slab_atom_Å": 0.19, "structure_Å": "Cu 8.94 7.13 1.33; C 9.25 6.34 3.45; C 8.05 7.09 3.43; C 8.36 8.43 3.04; C 9.77 8.51 2.82; C 10.32 7.20 3.07"}}, {"copies": 2, "per_nm²": 1.6, "each_further_copy_eV": {"rev-vdW-DF2": 5.15, "r²SCAN+rVV10": 5.99, "optB88-vdW": 4.99, "RPBE": 6.63, "range": "1.64 eV, 29% of their mean size (1.00 eV without RPBE)", "signs": "agree"}, "mean_of_all_copies_eV": {"rev-vdW-DF2": 5.21, "r²SCAN+rVV10": 5.95, "optB88-vdW": 5.11, "RPBE": 6.51}, "in_rev-vdW-DF2": {"copies_by_their_bonds": {"C to 1 Al; Cu to 3 Al and 2 Cu": 2}, "bonds_to_the_slab_Å": {"Cu–Al": "2.44 to 2.66", "Cu–Cu": "2.50 to 2.57", "C–Al": "2.26 to 2.28"}, "to_the_nearest_other_copy_Å": "2.48", "contacts_of_bonding_length_between_copies": {"Cu–Cu": 1}, "mean_bader_charge_e": -0.91, "work_function_eV": 4.08, "largest_move_of_a_slab_atom_Å": 0.49, "structure_Å": "Cu 5.41 9.32 1.27; C 5.47 7.28 3.51; C 6.61 6.68 2.99; C 7.48 7.71 2.49; C 6.86 8.98 2.83; C 5.61 8.69 3.43; Cu 10.27 1.25 1.21; C 8.91 1.65 2.82; C 10.19 1.97 3.36; C 10.32 3.39 3.40; C 9.14 3.96 2.93; C 8.26 2.91 2.48"}}, {"copies": 3, "per_nm²": 2.4, "each_further_copy_eV": {"rev-vdW-DF2": 5.23, "r²SCAN+rVV10": 5.95, "optB88-vdW": 5.1, "RPBE": 6.69, "range": "1.59 eV, 28% of their mean size (0.85 eV without RPBE)", "signs": "agree"}, "mean_of_all_copies_eV": {"rev-vdW-DF2": 5.22, "r²SCAN+rVV10": 5.95, "optB88-vdW": 5.11, "RPBE": 6.57}, "in_rev-vdW-DF2": {"copies_by_their_bonds": {"C to 1 Al; Cu to 3 Al and 2 Cu": 3}, "bonds_to_the_slab_Å": {"Cu–Al": "2.45 to 2.69", "Cu–Cu": "2.42 to 2.66", "C–Al": "2.26 to 2.28"}, "to_the_nearest_other_copy_Å": "2.48 to 3.75", "contacts_of_bonding_length_between_copies": {"Cu–Cu": 1}, "mean_bader_charge_e": -0.88, "work_function_eV": 4.05, "largest_move_of_a_slab_atom_Å": 0.44, "structure_Å": "Cu 5.43 9.33 1.27; C 5.53 7.47 3.61; C 6.61 6.77 3.09; C 7.52 7.70 2.49; C 6.99 9.03 2.76; C 5.75 8.86 3.43; Cu 10.28 1.26 1.21; C 8.23 2.86 2.42; C 8.93 1.65 2.82; C 10.15 2.05 3.43; C 10.19 3.47 3.46; C 9.02 3.96 2.90; Cu 4.42 3.07 1.17; C 2.00 2.76 3.08; C 2.17 4.04 2.44; C 3.56 4.42 2.63; C 4.21 3.34 3.29; C 3.23 2.33 3.56"}}, {"copies": 4, "per_nm²": 3.2, "each_further_copy_eV": {"rev-vdW-DF2": 5.3, "r²SCAN+rVV10": 6.0, "optB88-vdW": 5.17, "RPBE": 6.93, "range": "1.76 eV, 30% of their mean size (0.83 eV without RPBE)", "signs": "agree"}, "mean_of_all_copies_eV": {"rev-vdW-DF2": 5.24, "r²SCAN+rVV10": 5.96, "optB88-vdW": 5.12, "RPBE": 6.66}, "in_rev-vdW-DF2": {"copies_by_their_bonds": {"C to 1 Al; Cu to 3 Al and 2 Cu": 3, "Cu to 3 Al and 2 Cu": 1}, "bonds_to_the_slab_Å": {"Cu–Al": "2.44 to 2.69", "Cu–Cu": "2.43 to 2.68", "C–Al": "2.26 to 2.29"}, "to_the_nearest_other_copy_Å": "2.48 to 3.72", "contacts_of_bonding_length_between_copies": {"Cu–Cu": 1}, "mean_bader_charge_e": -0.8, "work_function_eV": 4.15, "largest_move_of_a_slab_atom_Å": 0.45, "structure_Å": "Cu 4.42 3.06 1.16; C 3.33 2.26 3.54; C 4.22 3.36 3.27; C 3.47 4.38 2.62; C 2.12 3.88 2.44; C 2.07 2.58 3.07; Cu -0.28 7.49 1.22; C -1.09 8.75 3.06; C -0.85 7.35 3.23; C 0.57 7.16 3.26; C 1.18 8.45 3.15; C 0.16 9.42 3.04; Cu 5.41 9.32 1.26; C 5.66 8.82 3.44; C 5.41 7.42 3.60; C 6.48 6.72 3.06; C 7.41 7.65 2.49; C 6.91 8.98 2.78; Cu 4.54 11.64 1.20; C 4.44 12.44 3.45; C 3.24 11.99 2.83; C 2.49 13.18 2.43; C 3.23 14.31 2.91; C 4.43 13.86 3.48"}}, {"copies": 5, "per_nm²": 4.1, "each_further_copy_eV": {"rev-vdW-DF2": 7.3, "r²SCAN+rVV10": 8.15, "optB88-vdW": 7.1, "RPBE": 8.87, "range": "1.77 eV, 23% of their mean size (1.05 eV without RPBE)", "signs": "agree"}, "mean_of_all_copies_eV": {"rev-vdW-DF2": 5.65, "r²SCAN+rVV10": 6.4, "optB88-vdW": 5.52, "RPBE": 7.1}, "in_rev-vdW-DF2": {"copies_by_their_bonds": {"C to 1 Al; Cu to 3 Al and 2 Cu": 3, "Cu to 3 Al and 2 Cu": 1, "Cu to 2 Al and 1 Cu": 1}, "bonds_to_the_slab_Å": {"Cu–Al": "2.45 to 2.75", "Cu–Cu": "2.43 to 2.67", "C–Al": "2.14 to 2.25"}, "to_the_nearest_other_copy_Å": "2.49 to 3.46", "contacts_of_bonding_length_between_copies": {"Cu–Cu": 2}, "mean_bader_charge_e": -0.73, "work_function_eV": 4.64, "largest_move_of_a_slab_atom_Å": 0.46, "structure_Å": "Cu 4.42 3.06 1.18; C 4.25 3.36 3.30; C 3.55 4.39 2.62; C 2.17 3.95 2.44; C 2.07 2.68 3.12; C 3.31 2.31 3.60; Cu -0.53 7.47 1.09; C -2.33 9.03 4.33; C -2.30 7.65 4.73; C -1.35 6.99 3.97; C -0.79 7.93 3.03; C -1.41 9.22 3.31; Cu 10.31 1.24 1.22; C 8.77 1.65 2.72; C 10.04 1.81 3.32; C 10.30 3.21 3.45; C 9.21 3.92 2.95; C 8.25 2.98 2.43; Cu 5.37 9.27 1.34; C 6.00 8.67 3.47; C 5.95 7.24 3.62; C 6.97 6.69 2.86; C 7.67 7.74 2.17; C 7.07 8.99 2.61; Cu 3.20 8.11 2.10; C 3.50 8.13 5.68; C 3.06 6.96 5.03; C 2.27 7.33 3.92; C 2.23 8.78 3.88; C 3.01 9.24 4.98"}}, {"copies": 6, "per_nm²": 4.9, "each_further_copy_eV": {"rev-vdW-DF2": 7.0, "r²SCAN+rVV10": 7.72, "optB88-vdW": 6.86, "RPBE": 8.81, "range": "1.95 eV, 26% of their mean size (0.86 eV without RPBE)", "signs": "agree"}, "mean_of_all_copies_eV": {"rev-vdW-DF2": 5.87, "r²SCAN+rVV10": 6.62, "optB88-vdW": 5.74, "RPBE": 7.39}, "in_rev-vdW-DF2": {"copies_by_their_bonds": {"C to 1 Al; Cu to 3 Al and 2 Cu": 3, "Cu to 2 Al and 1 Cu": 2, "Cu to 3 Al and 2 Cu": 1}, "bonds_to_the_slab_Å": {"Cu–Al": "2.42 to 2.78", "Cu–Cu": "2.49 to 2.73", "C–Al": "2.17 to 2.24"}, "to_the_nearest_other_copy_Å": "2.47 to 3.03", "contacts_of_bonding_length_between_copies": {"Cu–Cu": 3}, "mean_bader_charge_e": -0.62, "work_function_eV": 4.72, "largest_move_of_a_slab_atom_Å": 0.46, "structure_Å": "Cu 4.39 2.89 1.25; C 2.75 2.66 3.69; C 3.96 3.38 3.37; C 3.62 4.42 2.47; C 2.19 4.32 2.18; C 1.69 3.25 3.02; Cu -0.33 7.21 1.27; C -2.20 6.82 4.27; C -2.12 6.32 2.98; C -0.78 5.81 2.76; C -0.09 5.97 4.03; C -0.94 6.60 4.92; Cu 10.31 1.33 1.19; C 8.15 2.29 2.27; C 9.15 1.41 2.89; C 9.82 2.18 3.87; C 9.27 3.47 3.90; C 8.23 3.54 2.97; Cu 4.59 0.37 1.86; C 4.88 0.78 5.24; C 6.02 0.99 4.45; C 6.03 0.02 3.41; C 4.86 -0.80 3.57; C 4.15 -0.30 4.70; Cu 5.34 9.37 1.33; C 5.99 9.45 3.54; C 5.86 8.05 3.82; C 6.79 7.36 3.07; C 7.50 8.29 2.22; C 7.02 9.62 2.58; Cu 3.20 8.05 2.16; C 3.47 8.50 6.09; C 3.56 7.07 5.96; C 2.98 6.69 4.78; C 2.50 7.89 4.07; C 2.83 9.00 4.97"}}], "denser_layers": "With 7 copies PET-MAD's relaxations left no such layer: a copy rose out of contact with the slab (32 starts); two copies came within bonding distance (19 starts); a copy broke up (13 starts). DFT didn't try that count. So the last row is where the search ended, and a real layer may saturate before or after it.", "whether_the_methods_agree_on_further_copies": {"margin_eV": 0.05, "on_each_member's_sign": {"agree": 6, "disagree": 0}, "on_each_pair's_order": {"agree": 9, "disagree": 3, "too_close_to_tell": 3}}, "run_times": ["a search for a fragment's layers with the learned potential PET-MAD (192 atoms): 7,145 s on 16 vCPUs (AMD EPYC).", "anneals by molecular dynamics, and relaxations with a learned potential, and not DFT, 6 runs (126 to 181 atoms): 90 to 169 s each on one shared H100.", "relaxations with a learned potential, and not DFT, 6 runs (126 to 181 atoms): 1 to 7 s each on one shared H100.", "rev-vdW-DF2 relaxation of a slab in our DFT code, 25 runs (115 to 181 atoms): 109 to 2,106 s each on 16 vCPUs (AMD EPYC, Intel Xeon).", "rev-vdW-DF2 single point on a slab in our DFT code, with a search for lower electronic states, 8 runs (115 to 181 atoms): 58 to 2,745 s each on 16 vCPUs (AMD EPYC, Intel Xeon).", "r²SCAN+rVV10 single point on a slab in our DFT code, with a search for lower electronic states, 7 runs (115 to 181 atoms): 227 to 765 s each on 16 vCPUs (AMD EPYC, Intel Xeon).", "optB88-vdW single point on a slab in our DFT code, with a search for lower electronic states, 7 runs (115 to 181 atoms): 67 to 307 s each on 16 vCPUs (AMD EPYC, Intel Xeon).", "RPBE single point on a slab in our DFT code, with a search for lower electronic states, 7 runs (115 to 181 atoms): 68 to 149 s each on 16 vCPUs (AMD EPYC, Intel Xeon)."]}